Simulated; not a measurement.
{"material": "bilayer NaW₂O₂Br₆", "family": "bilayers of layered halides, oxides and other crystals", "design": {"layer": "NaW2O2Br6"}, "joint": "bilayer NaW₂O₂Br₆", "method": "Two layers in vacuum, at 0 K, with their atoms and lattice relaxed in r²SCAN+rVV10 (PAW, 500 eV, and 700 eV for the lattice). They are also pressed up to 1.2 Å closer and relaxed again, and the lower minimum is kept. Stiffnesses are those between the layers' centres of mass, with each plane of atoms free to move as a whole, and that for shear is the mean of two directions. The parted layers keep the joint's lattice. Where a crystal has two unlike gaps that alternate, only one is calculated. Band gaps are found on a k-mesh, where any spin–orbit shift is r²SCAN's, and any shift to HSE06 is interpolated from a mesh that may be coarser. Energies and forces have no spin–orbit coupling or dipole correction. No other stacking, magnetic order or charge-density wave is sought.", "check_against_measurements": {"summary": "The gap was compared with those of 43 bulk crystals (Crystallography Open Database), 36 of them with halogens outermost. On the 40 that gave a value it was 0.02 Å too wide on average, and 0.11 Å off in a change between two of them, against 1.0 Å for predicting none. Only three had gaps under 2 Å, which came out about 0.16 Å too narrow, and without them the error is 0.09 Å against 0.46. All but one had at most 8 atoms in a layer's cell, as only half of the list does. The comparison leaves out hydroxides, which are unchecked, and five layers with pnictogens outermost that had been compared earlier, one of which was 1.1 Å wider than its bulk crystal. The stiffnesses were compared with 13 crystals' each, nearly all from a bulk crystal's elastic constants or vibrations, which needn't be a bilayer's. A change in the shear stiffness was off by a factor of 2.3, against 2.7 for predicting none, and one in the normal stiffness by a factor of 2.6, which is no better than predicting none. Without that same pnictogen the factors are 1.5 and 1.9. The work of separation is unchecked.", "properties": {"gap between the layers": {"bar": "met", "least_change_taken_as_resolved": "0.35 Å"}}, "failed": {"normal stiffness": "an error in a change of 0.96 in the logarithm, against a bar of 0.25 and 0.88 for predicting no change"}}, "caution": "Some of these results are doubtful; see the notes after them.", "start": "The layers began as they lie in a library's structure of the crystal, in space group 71, which a learned potential had relaxed. Their gap began at 2.90 Å. Once relaxed, they were pressed 1.2 Å closer and relaxed again, which led to the same energy, within 0.002 J/m².", "spins": "The calculation has no spin polarisation, since parallel spins didn't lower the energy of one layer, as it began, by over 5 meV a cell.", "k_mesh": [14, 6], "values": {"normal_stiffness_GPa_per_nm": 44.3, "breathing_mode_per_cm": 25.5, "breathing_mode_share_of_rigid_motion": 1.0, "shear_stiffness_GPa_per_nm": 18.3, "shear_modes_per_cm": [15.3, 17.3], "gap_between_outermost_nuclei_angstrom": 2.352, "nearest_atoms": "Br–Br", "nearest_distance_angstrom": 3.79, "work_of_separation_J_per_m2": 0.242, "rigid_pull_angstrom_and_J_per_m2": [[-0.36, 0.0422], [-0.18, 0.0089], [0.0, 0.0], [0.18, 0.0064], [0.36, 0.0216], [0.54, 0.0412], [0.72, 0.0622], [0.9, 0.0828], [1.08, 0.1021]], "one_layer_as_it_lies_in_the_joint": {"method": "r²SCAN+rVV10 without spin–orbit coupling", "band_gap_eV": 0}, "bilayer": {"method": "r²SCAN+rVV10 without spin–orbit coupling", "band_gap_eV": 0}}, "structure_before_relaxing": {"lattice_angstrom": [[3.8175, 0.0, 0.0], [0.0, 10.5298, 0.0], [0.0, 0.0, 25.92]], "symbols": ["Na", "W", "Br", "Br", "W", "Br", "Br", "Br", "O", "Br", "O", "Na", "W", "Br", "Br", "W", "Br", "Br", "Br", "O", "Br", "O"], "positions_angstrom": [[0.0, 5.265, 9.414], [1.909, 9.071, 9.414], [1.909, 7.143, 11.134], [1.909, 7.143, 7.693], [1.909, 1.459, 9.414], [1.909, 3.387, 7.693], [1.909, 3.387, 11.134], [1.909, 0.0, 7.317], [0.0, 9.074, 9.414], [1.909, 0.0, 11.51], [0.0, 1.455, 9.414], [1.909, 0.0, 16.506], [0.0, 3.806, 16.506], [0.0, 1.878, 18.227], [0.0, 1.878, 14.786], [0.0, 6.724, 16.506], [0.0, 8.652, 14.786], [0.0, 8.652, 18.227], [0.0, 5.265, 14.41], [1.909, 3.809, 16.506], [0.0, 5.265, 18.603], [1.909, 6.72, 16.506]], "layer": [0, 0, 0, 0, 0, 0, 0, 0, 0, 0, 0, 1, 1, 1, 1, 1, 1, 1, 1, 1, 1, 1]}, "structure": {"lattice_angstrom": [[3.7691, 0.0, 0.0], [0.0, 10.3376, 0.0], [0.0, 0.0, 25.92]], "symbols": ["Na", "W", "Br", "Br", "W", "Br", "Br", "Br", "O", "Br", "O", "Na", "W", "Br", "Br", "W", "Br", "Br", "Br", "O", "Br", "O"], "positions_angstrom": [[0.0, 5.169, 9.664], [1.885, 8.903, 9.697], [1.885, 6.98, 11.391], [1.885, 6.996, 7.982], [1.885, 1.434, 9.697], [1.885, 3.341, 7.982], [1.885, 3.357, 11.391], [1.885, 0.0, 7.612], [0.0, 8.906, 9.698], [1.885, 0.0, 11.784], [0.0, 1.432, 9.698], [1.885, 0.0, 16.256], [0.0, 3.734, 16.223], [0.0, 1.828, 17.938], [0.0, 1.812, 14.529], [0.0, 6.603, 16.223], [0.0, 8.526, 14.529], [0.0, 8.51, 17.938], [0.0, 5.169, 14.136], [1.885, 3.737, 16.222], [0.0, 5.169, 18.308], [1.885, 6.601, 16.222]], "layer": [0, 0, 0, 0, 0, 0, 0, 0, 0, 0, 0, 1, 1, 1, 1, 1, 1, 1, 1, 1, 1, 1]}, "notes_on_the_results": {"warnings": ["The lack of a band gap may be false. Many crystals with a partly filled d shell owe theirs to opposed spins, ordered orbitals or a distortion, and none of those was sought."]}, "run_times": ["r²SCAN+rVV10 single points, 2 runs (11 atoms): 8 to 29 s each on 16 vCPUs (AMD EPYC, Intel Xeon).", "r²SCAN+rVV10 relaxation of the lattice in the DFT code, 2 runs (22 atoms): 206 to 416 s each on 16 vCPUs (AMD EPYC, Intel Xeon).", "r²SCAN+rVV10 relaxation, 3 runs (11 to 22 atoms): 22 to 117 s each on 16 vCPUs (AMD EPYC, Intel Xeon).", "r²SCAN+rVV10 single points, 13 runs (22 atoms): 56 to 562 s each on 16 vCPUs (AMD EPYC, Intel Xeon).", "r²SCAN+rVV10 band edges, 2 runs (11 to 22 atoms): 25 to 26 s each on 16 vCPUs (AMD EPYC, Intel Xeon)."]}